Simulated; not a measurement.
{"formula": "PbSnTe2", "space_group": "R-3m", "property": "spin–orbit splittings at the band edges", "method": {"name": "r²SCAN with spin–orbit coupling", "program": "dft", "known_error": "In our tests on 11 semiconductors with no atom heavier than tellurium, r²SCAN's split-off energies were typically 5% under the measured ones (in Carrier and Wei, arXiv:cond-mat/0403409), while its gaps are usually too narrow, and its spin splittings have had only one test against measurement (Sakano et al., arXiv:1205.3005)."}, "notes": ["The bands, and so the gap, were made self-consistent with spin–orbit coupling, with no atom moved.", "The remaining notes are on the crystal's structure and ground state.", "Without spin–orbit coupling, the gap in r²SCAN+rVV10 of a compound of Pb, Bi or Po can be far wider than the real one, as it is in PbTe and Bi₂Te₃.", "With spin–orbit coupling a gap in r²SCAN+rVV10 is usually too narrow, so it needn't be nearer the real one than the gap without."], "structure": {"cell": {"a": 4.534, "c": 22.218}, "sites": [["Pb", "3a", 0, 0, 0], ["Sn", "3b", 0, 0, 0.5], ["Te", "6c", 0, 0, 0.2473]], "relaxed_in": "r²SCAN+rVV10", "starting_structure": "a calculated one from the Materials Project"}, "values": {"r²SCAN_gap_without_the_coupling_eV": 0.55, "r²SCAN_gap_with_the_coupling_eV": 0.0}, "ground_state": {"method": "r²SCAN+rVV10", "program": "dft", "energy_above_hull_meV_per_atom": 5, "magnetic_order": "none"}, "notes_on_the_results": {"notes": ["With the coupling any gap is under 0.05 eV in this functional, so there are no band edges to tell of.", "HSE06 with the coupling keeps a gap, of 0.06 eV."]}, "run_times": {"this_property": ["r²SCAN single point, 2 runs (4 atoms): 4 s (64 k-points) and 7 s (256 k-points) on 4 vCPUs.", "r²SCAN single point with band energies, 2 runs (4 atoms, 196 k-points): 6 s (bands at 16 k-points) and 7 s (bands at 98 k-points) on 4 vCPUs.", "r²SCAN+SOC single point with band energies (4 atoms, 108 k-points, with a search for the band edges over many further k-points): 6 s on 16 vCPUs (AMD EPYC).", "Together these used 3.2 vCPU-minutes."]}}